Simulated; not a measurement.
{"material": "amorphous Si₅₅Al₄₅ oxide", "nominal_atomic_percent": {"Al": 16.22, "O": 63.96, "Si": 19.82}, "how_its_cells_were_made": "The learned potential PET-MAD-S 1.6 cooled 6 melts of about 99 atoms (starting temperature 3900 to 4300 K) at 86 to 95 K/ps, with its pressure corrected to DFT's, to 45% of their starting temperature, and then to 300 K in a few ps. VASP, in r²SCAN+rVV10 without spin, then relaxed each glass's atoms and volume at 0 K. Springs kept the hot anions from pairing. So fast a quench leaves more disorder than a real glass has, and the composition may really crystallise or unmix.", "cell": "Number 4 of 6. One cell's values scatter about the glass's.", "atoms_in_the_cell": {"Al": 16, "O": 64, "Si": 20}, "structure": {"method": "A learned potential's quench, last relaxed in r²SCAN+rVV10 by our DFT code.", "cubic_cell_side_angstrom": 11.017, "positions_angstrom": {"Al": [[7.53, 5.88, 8.57], [1.87, 8.34, 10.34], [1.0, 10.86, 5.01], [1.38, 9.82, 1.94], [2.04, 0.9, 0.55], [4.53, 10.6, 2.11], [3.58, 7.8, 1.29], [7.71, 6.21, 5.71], [10.34, 0.77, 1.11], [4.31, 9.08, 4.34], [7.06, 7.47, 10.77], [6.12, 0.72, 4.5], [5.59, 4.54, 10.16], [0.9, 5.98, 8.05], [1.7, 4.77, 5.73], [10.45, 2.62, 4.07]], "O": [[2.1, 6.17, 4.84], [9.72, 1.33, 10.6], [1.39, 7.55, 7.04], [9.13, 10.54, 1.61], [0.86, 2.02, 1.21], [0.7, 10.01, 6.49], [1.85, 8.3, 1.14], [9.97, 2.96, 7.43], [2.68, 8.72, 4.85], [2.33, 5.03, 7.45], [5.35, 8.4, 5.56], [1.15, 4.43, 0.38], [1.37, 1.78, 7.47], [2.86, 10.85, 1.71], [10.75, 5.17, 9.13], [2.86, 3.6, 2.04], [6.37, 2.87, 7.36], [4.39, 8.79, 2.49], [3.25, 1.65, 10.64], [9.52, 3.76, 5.02], [5.14, 4.19, 0.76], [5.35, 0.65, 1.03], [0.11, 7.94, 4.87], [10.14, 7.92, 2.54], [4.78, 10.85, 9.63], [2.52, 0.63, 5.3], [10.33, 6.05, 0.67], [10.83, 1.33, 5.44], [4.78, 4.58, 3.36], [3.65, 6.14, 1.55], [7.52, 0.63, 3.59], [0.75, 10.28, 3.43], [5.55, 2.56, 4.92], [8.29, 7.39, 9.37], [0.11, 5.2, 6.51], [7.32, 4.15, 9.32], [8.04, 7.28, 1.13], [8.69, 10.03, 9.5], [6.25, 6.19, 9.94], [8.59, 5.29, 7.07], [1.42, 6.68, 9.85], [7.85, 1.37, 8.82], [10.19, 8.39, 10.87], [0.7, 10.71, 0.56], [6.73, 6.82, 7.14], [10.33, 8.38, 8.16], [10.17, 0.5, 8.06], [9.9, 1.36, 2.95], [3.71, 8.46, 10.52], [1.56, 9.37, 9.0], [6.8, 5.01, 4.92], [2.02, 3.16, 5.35], [3.88, 2.09, 7.03], [0.38, 3.71, 3.05], [4.45, 4.61, 6.03], [5.36, 8.81, 8.27], [9.23, 9.8, 4.19], [5.7, 2.34, 9.92], [4.54, 4.56, 8.78], [5.97, 0.5, 6.22], [4.87, 10.74, 3.84], [8.62, 7.29, 4.76], [6.14, 8.91, 10.84], [4.13, 6.81, 7.35]], "Si": [[1.61, 7.61, 5.3], [4.77, 1.14, 10.61], [8.91, 11.01, 3.12], [9.73, 8.24, 4.1], [0.35, 5.55, 10.58], [0.75, 9.0, 7.68], [5.42, 4.26, 4.77], [9.4, 8.6, 9.46], [10.82, 1.61, 7.1], [5.38, 7.78, 7.04], [1.27, 3.52, 1.73], [5.39, 1.95, 6.52], [9.63, 7.45, 1.11], [4.1, 4.64, 1.89], [2.46, 1.9, 6.26], [5.0, 9.26, 9.78], [6.92, 2.63, 8.86], [9.77, 4.27, 6.51], [3.96, 5.21, 7.47], [9.15, 0.57, 9.33]]}}, "density": {"method": "The volume that VASP's r²SCAN+rVV10 gave after the learned potential's quench.", "known_error": "It was 4% from the measured density (root mean square) in 45 oxide glasses and dense films.", "g_per_cm3": 2.51}, "thermal_conductivity": {"method": "Calculated by the harmonic theory of Allen and Feldman, in r²SCAN+rVV10 without spin, by our plane-wave PAW DFT code. That relaxed the cell's atoms again at its volume, to 0.003 eV/Å, and found its force constants by perturbation theory, at 500 eV and Γ. They were interpolated to 4×4×4 wavevectors, with the long-ranged forces of the Born charges. A mode's diffusivity sums its couplings to the others by the heat flux, and we gave that sum's delta function a Gaussian's standard deviation of 1.5 meV, which is four spacings of the lower half of the modes. The modes have Bose–Einstein statistics, and the structure is frozen at every temperature. Anharmonicity, the long free paths of sound waves, any electrons' heat and a film's interfaces are left out.", "known_error": "It usually reads low, and it failed its check on films. For about 55 bulk oxide glasses at room temperature, it gave a median 0.8 of the measured value, and 0.65 to 1.1 for eight in ten. About a quarter of those were measured as diffusivities, which we multiplied by our own heat capacities. For 19 oxide and nitride films the median was 0.8 too, but that range was 0.5 to 1.6, and it predicted the changes between one laboratory's films no better than assuming none. In–Zn and In–Ga–Zn oxides read 0.45 to 0.75, and no oxide of Hf or Zr could be checked. Other temperatures are nearly unchecked, and the cold values can be much lower still, as Si₃N₄'s was at 100 K.", "at_300_k_w_per_m_k": 0.975, "along_x_y_and_z_at_300_k_w_per_m_k": [0.955, 0.918, 1.05], "by_temperature_w_per_m_k": {"100 K": 0.459, "150 K": 0.654, "200 K": 0.795, "250 K": 0.897, "300 K": 0.975, "400 K": 1.08, "500 K": 1.14, "600 K": 1.19}}, "dielectric_response": {"method": "Perturbation theory in r²SCAN+rVV10 by our DFT code, on a shifted 2×2×2 mesh, with the ions' part from the harmonic modes at Γ. One soft mode can dominate that part in a cell.", "known_error": "These weren't themselves checked against measurements. In 356 oxide cells both constants were a median 2% above those of a method in VASP, whose static constant erred by about 25% against measured oxides. That one was 1.6 to 1.8 times too high for five of nine films with much La or Zr, and only 0.4 to 0.6 of the four highest measured constants, those of Nb₂O₅, SrTa₂O₆, LaLuO₃ and a bismuth borate.", "electronic_dielectric_constant": 2.36, "static_dielectric_constant": 4.95, "mean_born_charges_e": {"Al": 2.67, "O": -1.67, "Si": 3.19}}, "run_times": ["r²SCAN+rVV10 relaxation, perturbation theory with a field and Allen–Feldman sums in our DFT code (100 atoms): 367 s on 16 vCPUs (AMD EPYC)."]}